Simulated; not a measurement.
{"formula": "Ba2ZnSi2O7", "space_group": "C2/c", "property": "point defect", "of": {"defect": "La on Ba's site"}, "method": {"name": "HSE06 supercell at one k-point, with the atoms held where r²SCAN left them after a search in PBEsol, and corrected for its size", "program": "VASP 6.6.1, with our DFT code for the band gap and the permittivities, and pydefect 0.10.1 for the correction"}, "notes": ["Charges from +1 to −1 were calculated, in a supercell of 72 atoms whose images lie 9.6 Å apart. There, at one mean-value k-point, away from Γ, VASP relaxed eleven defect structures with PBEsol, and then, with r²SCAN, the best at each charge that the defect held. A relaxation stops, often at its first step in the second functional, once it is predicted to gain under 4 meV more in the first or 8 meV in the second, and that gain is counted. One that runs out of steps may have up to 50 meV left. The size correction (after Kumagai and Oba) uses a static permittivity of 7.6 to 9.8 by axis.", "Only the nearest neighbours are listed, so longer bonds may be left out.", "The remaining notes are on the crystal's structure and ground state.", "The gap in r²SCAN is typically 20 to 30% too narrow, by our tests."], "caution": "Some of these results are doubtful; see the notes after them.", "structure": {"cell": {"a": 8.44, "b": 10.74, "c": 8.448, "beta": 111.07}, "sites": [["Ba", "8f", 0.2263, 0.0424, 0.4738], ["Zn", "4e", 0, 0.7416, 0.25], ["Si", "8f", 0.1141, 0.2816, 0.1371], ["O", "4e", 0, 0.3333, 0.25], ["O", "8f", 0.0286, 0.3525, 0.9555], ["O", "8f", 0.1093, 0.1323, 0.1322], ["O", "8f", 0.199, 0.1573, 0.7649]], "relaxed_in": "r²SCAN", "starting_structure": "a measured one from the Crystallography Open Database"}, "values": {"host_band_gap_eV": 5.92, "stable_charges": null, "transition_levels": [{"charges": "+1/0", "above_valence_band_eV": null, "below_conduction_band_eV": null}]}, "ground_state": {"method": "r²SCAN", "program": "our DFT code", "energy_above_hull_meV_per_atom": 0, "magnetic_order": "none"}, "notes_on_the_results": {"notes": ["VASP then ran HSE06 on two of the defect's structures and on the perfect cell, with the atoms held. Those are the states that were stable in r²SCAN or might become so, with any other spin that lay lowest in PBEsol but that neither of the two could hold, and the hybrid hasn't tested any other charge. The valence-band top is the perfect cell's highest level, moved by r²SCAN's step from its k-point to the true top, and the gap of 5.9 eV is HSE06's by our DFT code.", "The study in r²SCAN has these doubts. At a charge of 0 the electron settles on La, whose empty 4f levels r²SCAN puts too low, so that charge's energy and levels aren't settled. The hybrid ran only on its structures, so a level beside a charge of 0 isn't settled here either.", "As the Fermi level rises through the gap, the defect's charge seems to go from +1 to 0. (+1/0) isn't settled: at a charge of 0, the study in r²SCAN, with self-interaction taken out, traps its electron, and the hybrid binds it less than that study does, and by under 0.6 eV if at all, on a structure from that study. It isn't known whether the defect can turn negative.", "Counting from the valence-band top, the study from r²SCAN's energies, in the same gap, has (+1/0) at 4.28 eV. That study's energy at a charge of 0 isn't plain r²SCAN's, whose self-interaction tends to spread a carrier. The trapped electron's energy is taken from its orbital, as calculated in the same structure without that carrier. Not all of that study's levels are settled.", "At a charge of +1, it has 8 O at 2.46 to 2.87 Å, where Ba had 8 O at 2.69 to 2.95 Å.", "With self-interaction taken out, the study in r²SCAN traps an electron 1.63 eV from the conduction-band bottom, at a charge of 0. Methods can differ by half an eV or more on such a carrier, even on one structure.", "Where La has a partly filled d or f shell, its levels are less sure, since its structures and spins come from semilocal functionals, and a hybrid too can misplace such a shell. At a charge of −1 the extra electrons spread widely from each of the search's usual starting structures that settled in PBEsol, whose conduction band lies too low. So four distorted starting structures were relaxed again at a k-point where that band lies 0.38 eV higher. The lowest structure that kept those electrons localised was relaxed in r²SCAN at the usual k-point, and kept them there too.", "These further numbers aren't settled. A state at a charge of 0 isn't counted, since a carrier is bound less than in r²SCAN with its self-interaction taken out. If it is counted, then by HSE06's own states, at +1 and 0, (+1/0) lies 0.12 eV below the conduction-band bottom.", "No starting structure put a second electron into the first one's distortion, so a state with two may lie lower than any here, which would deepen its level or add one.", "HSE06 often makes so wide a gap too narrow, by a few tenths of an eV or, in the widest, by over 2 eV, so levels may lie further from one edge or both than is given, and one just inside the true gap may be missed."], "on_the_method": {"known_error": "Twenty donors' levels were 0.13 eV from measured ones on average, but the eight deeper than 0.1 eV were 0.3 off and the worst 1.2."}}, "run_times": {"this_property": ["Our DFT code, r²SCAN single point (24 atoms, 30 k-points): 13 s on 4 vCPUs (AMD EPYC).", "Our DFT code, HSE06 single point with band energies (24 atoms, 18 k-points, bands at 1 k-point): 77 s on 16 vCPUs (AMD EPYC).", "Our DFT code, r²SCAN single point with band energies (24 atoms, 63 k-points, bands at 4 k-points): 9 s on 16 vCPUs (AMD EPYC).", "Our DFT code, r²SCAN DFPT Γ-point phonons, permittivity and Born charges with their ground state (24 atoms, 30 k-points, further k-points of its own for the field's response): 55 s on 16 vCPUs (Intel Xeon).", "pydefect, finite-size charge corrections, 18 runs: 3 to 4 s each on 4 vCPUs (AMD EPYC), summing to 55 s.", "Its runs, timed or not, include those on the perfect crystal, and the semilocal search for the defect's structures."]}}